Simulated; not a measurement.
{"material": "HfNi₂Si₂ on diamond(001)", "family": "contacts to diamond", "design": {"semiconductor": "diamond", "face": "(001)", "contact": "HfNi2Si2", "termination": null}, "name": "HfNi₂Si₂ on diamond(001)", "semiconductor": "diamond", "semiconductor_face": "(001)", "contact": "HfNi2Si2", "contact_structure": "relaxed from COD 1539240", "contact_space_group": "I4/mmm", "spin": "none, so any magnetic order is left out", "terminating_element": null, "segregated_element": null, "method": "Periodic cells of alternating semiconductor and contact, each with two interfaces and its own orientation of the contact, which takes the strain. The learned potential PET-MAD chose each cell's endings and arrangement. Our DFT code then relaxed all but the semiconductor's middle in r²SCAN (PAW, 480 eV). A barrier joins r²SCAN's Fermi level to the bulk's HSE06 band edges through the electrostatic potential in that middle, with spin–orbit coupling in the valence edge. It and the interface energy are means of the cell's two interfaces. The interface energy is against the bulk semiconductor and the strained contact, whose strain energy is the learned potential's, at the chemical potentials given, which are in the middle of any range that is left free, and against the pure element for any added atoms. That with no reservoir has each cell at the potentials that favour it least, of those that the two crystals allow. A relaxation has settled once its forces are under 0.12 eV/Å and the next step promises under 0.03 eV, or once they are under 0.35 eV/Å and two steps have gained under 0.03 eV.", "check_against_measurements": {"summary": "This method failed its comparison with measurements on such contacts. Against published hole barriers of 38 contacts on bare or terminated diamond, it was 0.62 eV off (root mean square), and 0.31 eV too high on average. The difference between two contacts or terminations was 0.66 eV off, which ties with the 0.67 eV of predicting none. Compounds and interface energies are unchecked. That comparison came before terminated faces were made to keep their order, and a rerun of most of those cases was no better. The calculated gap is 5.30 eV, against a measured 5.47 (as quoted by Baumann and Nemanich, Journal of Applied Physics 83, 2072, 1998). So these values are this method's, and aren't known to be a real contact's.", "properties": {}}, "notes": ["every interface is clean and at 0 K; the search lets the outer 3 to 4 Å of each crystal mix, which for a reactive metal can take up most or all of the contact, as that may be only 11 Å thick", "the search is short and can miss the lowest arrangement, and the barriers have no image lowering or band bending", "the k-mesh is shifted to leave out the zone's centre, so states at a band's very edge aren't sampled; a negative barrier means that the Fermi level lies in the band, and its size is rough", "VASP supplied the band edges' small steps from the k-mesh to the true extrema, and the spin–orbit shift"], "caution": "Some of these results are doubtful; see the notes after them.", "electron_barrier_eV": 4.33, "hole_barrier_eV": 0.97, "hse06_band_gap_eV": 5.3, "interface_energy_J_per_m2": 3.87, "interface_energy_with_no_reservoir_J_per_m2": 4.62, "values_are": "means over the cells", "cells_without_a_result": 0, "barrier_standard_error_eV": 0.28, "barrier_standard_error_is": "from these cells' scatter", "chemical_potentials_against_the_elements_eV": {"C": 0.0, "Hf": -1.29, "Ni": -0.65, "Si": -0.65}, "cells": [{"contact_face": "(110)", "contact_strains_percent": [4.6, -4.4], "area_angstrom2": 25.4, "formula": "C88Hf6Ni10Si12", "electron_barrier_eV": 4.84, "hole_barrier_eV": 0.46, "interface_energy_J_per_m2": 3.74, "k_mesh": [6, 6, 1], "largest_force_eV_per_angstrom": 0.238, "relaxation_settled": true, "thickest_mixed_layer_angstrom": 0.0, "contact_atoms": 28, "contact_atoms_over_3.6_angstrom_from_the_semiconductors": 20, "structure_from_the_learned_potential": {"lattice_angstrom": [[-5.035, 0.0, 0.0], [-2.518, -5.035, 0.0], [-1.259, -2.516, 35.488]], "species": ["Si", "Si", "Hf", "Ni", "Ni", "Hf", "Si", "Si", "C", "C", "C", "C", "C", "C", "C", "C", "C", "C", "C", "C", "C", "C", "C", "C", "C", "C", "C", "C", "C", "C", "C", "C", "C", "C", "C", "C", "C", "C", "C", "C", "C", "C", "C", "C", "C", "C", "C", "C", "C", "C", "C", "C", "C", "C", "C", "C", "C", "C", "C", "C", "C", "C", "C", "C", "C", "C", "C", "C", "C", "C", "C", "C", "C", "C", "C", "C", "C", "C", "C", "C", "C", "C", "C", "C", "C", "C", "C", "C", "C", "C", "C", "C", "C", "C", "C", "C", "Si", "Si", "Hf", "Ni", "Ni", "Hf", "Si", "Si", "Ni", "Ni", "Si", "Si", "Hf", "Ni", "Ni", "Si", "Si", "Hf", "Ni", "Ni"], "cartesian_positions_angstrom": [[-5.027, -1.164, -14.248], [-2.508, -3.882, -14.248], [-2.509, -0.006, -14.295], [-3.768, -2.523, -12.937], [-6.286, -2.521, -12.936], [-5.03, -0.003, -11.647], [-2.511, -1.225, -11.554], [-5.027, -3.82, -11.553], [-2.519, -3.424, -9.739], [-5.031, -1.618, -9.747], [-2.519, -1.75, -9.733], [-5.034, -3.293, -9.733], [-3.778, -1.354, -8.906], [-3.776, -3.69, -8.905], [-6.296, -3.677, -8.903], [-1.254, -1.365, -8.91], [-3.769, 0.001, -8.094], [-3.786, -5.048, -8.095], [-1.26, -2.517, -7.906], [-3.773, -2.522, -7.92], [-5.038, 0.004, -7.17], [-5.035, -5.034, -7.171], [-5.03, -2.516, -7.069], [-2.521, -2.518, -7.064], [-5.039, -1.244, -6.23], [-2.515, -1.244, -6.227], [-2.513, -3.788, -6.223], [-5.035, -3.789, -6.229], [-1.258, -1.24, -5.334], [-3.777, -1.243, -5.341], [-6.289, -3.789, -5.333], [-3.777, -3.784, -5.339], [-1.258, -2.514, -4.453], [-3.777, -2.513, -4.453], [-1.258, 0.007, -4.443], [-3.776, -0.0, -4.443], [-2.518, -5.036, -3.561], [-5.036, -5.036, -3.561], [-5.036, -2.518, -3.561], [-2.518, -2.518, -3.561], [-2.518, -3.777, -2.67], [-5.036, -3.777, -2.67], [-5.036, -1.259, -2.67], [-2.518, -1.259, -2.67], [-3.777, -1.259, -1.78], [-1.259, -1.259, -1.78], [-3.777, -3.777, -1.78], [-6.294, -3.777, -1.78], [-6.294, -5.036, -0.89], [-3.777, -5.036, -0.89], [-3.777, -2.518, -0.89], [-1.259, -2.518, -0.89], [-2.518, -2.518, 0.0], [-5.036, -2.518, 0.0], [-2.518, -5.036, 0.0], [-2.518, 0.0, 0.0], [-2.518, -1.259, 0.89], [-5.036, -1.259, 0.89], [-2.518, -3.777, 0.89], [-5.036, -3.777, 0.89], [-6.294, -3.777, 1.78], [-3.777, -3.777, 1.78], [-3.777, -1.259, 1.78], [-1.259, -1.259, 1.78], [-1.259, -2.518, 2.67], [-3.777, -2.518, 2.67], [-3.777, 0.0, 2.67], [-1.259, 0.0, 2.67], [-5.036, -5.036, 3.561], [-2.518, -5.036, 3.561], [-2.518, -2.518, 3.561], [-5.036, -2.518, 3.561], [-2.521, -3.787, 4.451], [-5.031, -3.792, 4.451], [-5.036, -1.244, 4.448], [-2.523, -1.248, 4.45], [-6.294, -3.788, 5.332], [-1.261, -1.262, 5.331], [-3.775, -3.791, 5.344], [-3.781, -1.238, 5.34], [-6.298, -2.525, 6.18], [-3.773, -2.514, 6.183], [-3.772, 0.008, 6.282], [-1.257, -0.014, 6.272], [-5.04, -2.521, 7.027], [-2.514, -2.52, 7.031], [-5.036, -0.001, 7.203], [-2.512, 0.005, 7.202], [-5.03, -1.348, 8.023], [-2.523, -3.691, 8.022], [-2.529, -1.342, 8.016], [-5.029, -3.69, 8.03], [-1.266, -1.67, 8.823], [-6.298, -3.359, 8.831], [-3.776, -1.707, 8.835], [-3.773, -3.329, 8.838], [-1.252, -1.227, 10.685], [-6.29, -3.796, 10.691], [-3.773, -2.514, 10.968], [-2.514, 0.0, 12.072], [-7.549, -5.032, 12.074], [-6.29, -2.517, 13.276], [-3.771, -1.349, 13.448], [-3.773, -3.687, 13.449], [-5.029, -0.001, 14.716], [-2.511, -0.002, 14.717], [-1.252, -1.362, 16.005], [-6.288, -3.676, 16.005], [-3.77, -2.52, 16.045], [-2.509, -0.002, 17.318], [-5.027, -0.002, 17.319], [-3.768, -1.358, 18.624], [-3.769, -3.683, 18.625], [-6.286, -2.52, 18.622], [-5.026, -0.003, 19.933], [-2.508, -0.005, 19.934]]}, "structure_relaxed_in_r2scan": {"lattice_angstrom": [[-5.035, 0.0, 0.0], [-2.518, -5.035, 0.0], [-1.256, -2.512, 35.435]], "species": ["Si", "Si", "Hf", "Ni", "Ni", "Hf", "Si", "Si", "C", "C", "C", "C", "C", "C", "C", "C", "C", "C", "C", "C", "C", "C", "C", "C", "C", "C", "C", "C", "C", "C", "C", "C", "C", "C", "C", "C", "C", "C", "C", "C", "C", "C", "C", "C", "C", "C", "C", "C", "C", "C", "C", "C", "C", "C", "C", "C", "C", "C", "C", "C", "C", "C", "C", "C", "C", "C", "C", "C", "C", "C", "C", "C", "C", "C", "C", "C", "C", "C", "C", "C", "C", "C", "C", "C", "C", "C", "C", "C", "C", "C", "C", "C", "C", "C", "C", "C", "Si", "Si", "Hf", "Ni", "Ni", "Hf", "Si", "Si", "Ni", "Ni", "Si", "Si", "Hf", "Ni", "Ni", "Si", "Si", "Hf", "Ni", "Ni"], "cartesian_positions_angstrom": [[-5.034, -1.16, -14.245], [-2.522, -3.883, -14.245], [-2.519, -0.004, -14.172], [-3.778, -2.521, -12.983], [-6.296, -2.522, -12.981], [-5.037, -0.004, -11.524], [-2.517, -1.292, -11.575], [-5.039, -3.75, -11.576], [-2.519, -3.418, -9.75], [-5.04, -1.623, -9.748], [-2.518, -1.728, -9.727], [-5.034, -3.312, -9.729], [-3.777, -1.352, -8.916], [-3.779, -3.689, -8.914], [-6.292, -3.687, -8.916], [-1.264, -1.35, -8.911], [-3.764, -0.002, -8.106], [-3.788, -5.036, -8.098], [-1.26, -2.52, -7.92], [-3.778, -2.52, -7.922], [-5.032, -0.003, -7.183], [-5.039, -5.037, -7.17], [-5.036, -2.517, -7.069], [-2.52, -2.522, -7.068], [-5.039, -1.244, -6.232], [-2.519, -1.248, -6.23], [-2.518, -3.796, -6.232], [-5.032, -3.79, -6.229], [-1.262, -1.247, -5.339], [-3.778, -1.242, -5.342], [-6.293, -3.792, -5.343], [-3.775, -3.788, -5.337], [-1.259, -2.521, -4.455], [-3.776, -2.514, -4.455], [-1.259, -0.0, -4.445], [-3.776, 0.001, -4.445], [-2.518, -5.036, -3.561], [-5.036, -5.036, -3.561], [-5.036, -2.518, -3.561], [-2.518, -2.518, -3.561], [-2.518, -3.777, -2.67], [-5.036, -3.777, -2.67], [-5.036, -1.259, -2.67], [-2.518, -1.259, -2.67], [-3.777, -1.259, -1.78], [-1.259, -1.259, -1.78], [-3.777, -3.777, -1.78], [-6.294, -3.777, -1.78], [-6.294, -5.036, -0.89], [-3.777, -5.036, -0.89], [-3.777, -2.518, -0.89], [-1.259, -2.518, -0.89], [-2.518, -2.518, 0.0], [-5.036, -2.518, 0.0], [-2.518, -5.036, 0.0], [-2.518, 0.0, 0.0], [-2.518, -1.259, 0.89], [-5.036, -1.259, 0.89], [-2.518, -3.777, 0.89], [-5.036, -3.777, 0.89], [-6.294, -3.777, 1.78], [-3.777, -3.777, 1.78], [-3.777, -1.259, 1.78], [-1.259, -1.259, 1.78], [-1.259, -2.518, 2.67], [-3.777, -2.518, 2.67], [-3.777, 0.0, 2.67], [-1.259, 0.0, 2.67], [-5.036, -5.036, 3.561], [-2.518, -5.036, 3.561], [-2.518, -2.518, 3.561], [-5.036, -2.518, 3.561], [-2.519, -3.792, 4.452], [-5.038, -3.79, 4.452], [-5.036, -1.245, 4.45], [-2.516, -1.244, 4.451], [-6.296, -3.791, 5.342], [-1.257, -1.244, 5.339], [-3.778, -3.792, 5.343], [-3.777, -1.248, 5.338], [-6.293, -2.517, 6.174], [-3.775, -2.517, 6.181], [-3.777, -0.004, 6.286], [-1.26, -0.002, 6.29], [-5.039, -2.515, 7.028], [-2.511, -2.518, 7.031], [-5.036, 0.005, 7.214], [-2.519, 0.003, 7.216], [-5.028, -1.342, 8.024], [-2.523, -3.69, 8.031], [-2.523, -1.342, 8.027], [-5.029, -3.686, 8.025], [-1.257, -1.677, 8.837], [-6.292, -3.354, 8.838], [-3.777, -1.687, 8.828], [-3.777, -3.344, 8.828], [-1.258, -1.174, 10.694], [-6.289, -3.857, 10.694], [-3.774, -2.515, 10.912], [-2.515, 0.001, 12.101], [-7.551, -5.033, 12.103], [-6.292, -2.516, 13.273], [-3.778, -1.349, 13.434], [-3.772, -3.682, 13.434], [-5.034, 0.002, 14.72], [-2.516, 0.002, 14.715], [-1.259, -1.356, 15.992], [-6.291, -3.676, 15.992], [-3.775, -2.516, 16.013], [-2.516, 0.002, 17.301], [-5.034, 0.002, 17.297], [-3.777, -1.358, 18.602], [-3.773, -3.674, 18.602], [-6.293, -2.516, 18.606], [-5.034, 0.002, 19.881], [-2.516, 0.002, 19.874]]}}, {"contact_face": "(001)", "contact_strains_percent": [1.4, 1.4], "area_angstrom2": 57.1, "formula": "C198Hf16Ni24Si24", "electron_barrier_eV": 3.89, "hole_barrier_eV": 1.4, "interface_energy_J_per_m2": 4.12, "k_mesh": [4, 4, 1], "largest_force_eV_per_angstrom": 0.271, "relaxation_settled": true, "thickest_mixed_layer_angstrom": 0.0, "contact_atoms": 64, "contact_atoms_over_3.6_angstrom_from_the_semiconductors": 40, "structure_from_the_learned_potential": {"lattice_angstrom": [[7.553, 0.0, 0.0], [0.0, 7.553, 0.0], [0.626, 1.877, 35.012]], "species": ["Ni", "Ni", "Ni", "Ni", "Ni", "Ni", "Ni", "Ni", "Si", "Si", "Si", "Si", "Hf", "Hf", "Hf", "Hf", "C", "C", "C", "C", "C", "C", "C", "C", "C", "C", "C", "C", "C", "C", "C", "C", "C", "C", "C", "C", "C", "C", "C", "C", "C", "C", "C", "C", "C", "C", "C", "C", "C", "C", "C", "C", "C", "C", "C", "C", "C", "C", "C", "C", "C", "C", "C", "C", "C", "C", "C", "C", "C", "C", "C", "C", "C", "C", "C", "C", "C", "C", "C", "C", "C", "C", "C", "C", "C", "C", "C", "C", "C", "C", "C", "C", "C", "C", "C", "C", "C", "C", "C", "C", "C", "C", "C", "C", "C", "C", "C", "C", "C", "C", "C", "C", "C", "C", "C", "C", "C", "C", "C", "C", "C", "C", "C", "C", "C", "C", "C", "C", "C", "C", "C", "C", "C", "C", "C", "C", "C", "C", "C", "C", "C", "C", "C", "C", "C", "C", "C", "C", "C", "C", "C", "C", "C", "C", "C", "C", "C", "C", "C", "C", "C", "C", "C", "C", "C", "C", "C", "C", "C", "C", "C", "C", "C", "C", "C", "C", "C", "C", "C", "C", "C", "C", "C", "C", "C", "C", "C", "C", "C", "C", "C", "C", "C", "C", "C", "C", "C", "C", "C", "C", "C", "C", "C", "C", "C", "C", "C", "C", "C", "C", "C", "C", "C", "C", "Hf", "Hf", "Hf", "Hf", "Si", "Si", "Si", "Si", "Ni", "Ni", "Ni", "Ni", "Ni", "Ni", "Ni", "Ni", "Si", "Si", "Si", "Si", "Hf", "Hf", "Hf", "Hf", "Si", "Si", "Si", "Si", "Ni", "Ni", "Ni", "Ni", "Ni", "Ni", "Ni", "Ni", "Si", "Si", "Si", "Si", "Hf", "Hf", "Hf", "Hf", "Si", "Si", "Si", "Si"], "cartesian_positions_angstrom": [[4.206, 6.295, -12.535], [0.83, 6.299, -12.539], [6.289, 4.137, -12.434], [6.293, 0.897, -12.436], [2.512, 4.315, -12.169], [2.514, 0.715, -12.179], [4.354, 2.514, -12.03], [0.672, 2.515, -12.043], [6.295, 6.294, -11.812], [2.517, 6.296, -11.035], [2.503, 2.505, -10.722], [6.295, 2.52, -10.729], [4.634, 0.325, -10.259], [4.629, 4.718, -10.26], [0.404, 4.72, -10.26], [0.406, 0.325, -10.26], [6.299, 6.308, -9.098], [6.295, 3.74, -8.988], [6.299, 1.31, -8.989], [1.71, 6.301, -8.849], [3.335, 6.31, -8.853], [1.727, 3.73, -8.772], [3.306, 3.741, -8.771], [3.314, 1.318, -8.768], [1.734, 1.316, -8.773], [6.295, 5.041, -8.157], [6.301, 7.57, -8.145], [6.292, 2.527, -8.101], [1.354, 5.038, -7.998], [3.694, 7.563, -7.989], [1.355, 0.01, -7.993], [3.693, 5.044, -7.998], [1.364, 2.524, -7.943], [3.676, 2.536, -7.937], [5.017, 7.558, -7.181], [0.025, 5.046, -7.185], [0.028, 7.556, -7.179], [0.021, 2.519, -7.168], [5.02, 5.048, -7.18], [5.016, 2.523, -7.161], [2.527, 5.042, -7.01], [2.524, 7.551, -7.004], [2.517, 2.521, -6.955], [0.008, 3.786, -6.276], [5.037, 3.787, -6.264], [0.01, 1.264, -6.271], [0.005, 6.299, -6.283], [5.032, 6.301, -6.278], [5.034, 1.262, -6.264], [2.526, 6.294, -6.161], [2.524, 3.782, -6.141], [2.521, 1.258, -6.143], [6.302, 3.782, -5.377], [6.293, 6.292, -5.38], [6.3, 1.256, -5.38], [3.795, 3.784, -5.318], [1.246, 3.784, -5.32], [1.249, 6.296, -5.331], [3.797, 6.296, -5.323], [1.246, 1.256, -5.322], [3.792, 1.254, -5.318], [6.296, 7.556, -4.467], [6.297, 2.522, -4.474], [6.294, 5.036, -4.468], [3.786, 2.519, -4.435], [1.247, 7.554, -4.442], [3.792, 5.037, -4.436], [1.245, 5.042, -4.44], [1.247, 2.519, -4.437], [3.785, 0.001, -4.435], [0.0, 0.0, -3.561], [0.0, 2.518, -3.561], [0.0, 5.036, -3.561], [2.518, 0.0, -3.561], [2.518, 2.518, -3.561], [2.518, 5.036, -3.561], [5.036, 0.0, -3.561], [5.036, 2.518, -3.561], [5.036, 5.036, -3.561], [0.0, 1.259, -2.67], [0.0, 3.777, -2.67], [0.0, 6.294, -2.67], [2.518, 1.259, -2.67], [2.518, 3.777, -2.67], [2.518, 6.294, -2.67], [5.036, 1.259, -2.67], [5.036, 3.777, -2.67], [5.036, 6.294, -2.67], [1.259, 6.294, -1.78], [1.259, 1.259, -1.78], [1.259, 3.777, -1.78], [3.777, 6.294, -1.78], [3.777, 1.259, -1.78], [3.777, 3.777, -1.78], [6.294, 6.294, -1.78], [6.294, 1.259, -1.78], [6.294, 3.777, -1.78], [1.259, 7.553, -0.89], [1.259, 2.518, -0.89], [1.259, 5.036, -0.89], [3.777, 7.553, -0.89], [3.777, 2.518, -0.89], [3.777, 5.036, -0.89], [6.294, 7.553, -0.89], [6.294, 2.518, -0.89], [6.294, 5.036, -0.89], [2.518, 5.036, 0.0], [2.518, 0.0, 0.0], [2.518, 2.518, 0.0], [5.036, 5.036, 0.0], [5.036, 0.0, 0.0], [5.036, 2.518, 0.0], [7.553, 5.036, 0.0], [7.553, 0.0, 0.0], [7.553, 2.518, 0.0], [2.518, 6.294, 0.89], [2.518, 1.259, 0.89], [2.518, 3.777, 0.89], [5.036, 6.294, 0.89], [5.036, 1.259, 0.89], [5.036, 3.777, 0.89], [7.553, 6.294, 0.89], [7.553, 1.259, 0.89], [7.553, 3.777, 0.89], [3.777, 3.777, 1.78], [3.777, 6.294, 1.78], [3.777, 1.259, 1.78], [6.294, 3.777, 1.78], [6.294, 6.294, 1.78], [6.294, 1.259, 1.78], [1.259, 3.777, 1.78], [1.259, 6.294, 1.78], [1.259, 1.259, 1.78], [3.777, 5.036, 2.67], [3.777, 7.553, 2.67], [3.777, 2.518, 2.67], [6.294, 5.036, 2.67], [6.294, 7.553, 2.67], [6.294, 2.518, 2.67], [1.259, 5.036, 2.67], [1.259, 7.553, 2.67], [1.259, 2.518, 2.67], [5.036, 2.518, 3.561], [5.036, 5.036, 3.561], [5.036, 0.0, 3.561], [7.553, 2.518, 3.561], [7.553, 5.036, 3.561], [7.553, 0.0, 3.561], [2.518, 2.518, 3.561], [2.518, 5.036, 3.561], [2.518, 0.0, 3.561], [5.029, 3.777, 4.444], [2.506, 1.268, 4.447], [5.027, 6.289, 4.444], [2.514, 6.294, 4.451], [2.508, 3.769, 4.447], [0.01, 6.289, 4.448], [5.032, 1.262, 4.439], [0.007, 3.778, 4.452], [0.003, 1.262, 4.452], [6.309, 6.292, 5.325], [6.305, 1.265, 5.325], [3.753, 3.773, 5.33], [6.309, 3.782, 5.323], [3.758, 6.297, 5.329], [3.754, 1.26, 5.322], [1.259, 1.262, 5.364], [1.259, 3.776, 5.365], [1.261, 6.301, 5.363], [6.308, 0.01, 6.197], [6.303, 5.026, 6.202], [3.754, 5.03, 6.205], [3.756, 0.008, 6.2], [6.308, 2.523, 6.206], [3.757, 2.514, 6.216], [1.256, 0.007, 6.268], [1.261, 5.035, 6.266], [1.26, 2.52, 6.27], [5.033, 5.031, 7.034], [5.03, 0.007, 7.029], [5.037, 2.518, 7.039], [7.543, 0.009, 7.155], [7.544, 5.035, 7.152], [2.516, 5.032, 7.167], [2.518, 0.009, 7.169], [2.512, 2.52, 7.167], [7.549, 2.514, 7.166], [5.033, 6.299, 7.841], [5.029, 3.763, 7.892], [5.029, 1.276, 7.892], [7.536, 6.302, 8.048], [2.541, 6.293, 8.056], [7.531, 1.263, 8.071], [2.535, 3.764, 8.079], [2.533, 1.279, 8.078], [7.539, 3.773, 8.064], [6.185, 6.297, 8.815], [3.882, 6.297, 8.82], [3.864, 1.27, 8.882], [6.198, 1.262, 8.874], [6.208, 3.777, 8.872], [3.87, 3.775, 8.887], [1.262, 6.298, 8.998], [1.25, 3.793, 9.064], [1.259, 1.247, 9.062], [4.249, 7.506, 9.632], [4.258, 5.095, 9.637], [5.821, 5.088, 9.633], [5.813, 7.503, 9.631], [4.229, 2.518, 9.745], [5.842, 2.524, 9.733], [1.256, 7.509, 9.888], [1.26, 5.084, 9.889], [1.262, 2.517, 10.045], [2.97, 0.887, 11.148], [2.971, 4.148, 11.148], [7.096, 4.147, 11.148], [7.092, 0.887, 11.146], [1.254, 6.293, 11.645], [5.024, 6.285, 11.688], [5.031, 2.514, 11.964], [1.255, 2.514, 12.322], [6.913, 6.292, 12.954], [3.147, 6.292, 12.956], [5.032, 0.552, 13.087], [5.032, 4.47, 13.085], [1.252, 4.531, 13.299], [1.254, 0.5, 13.303], [3.221, 2.509, 13.375], [6.844, 2.511, 13.377], [6.877, 4.488, 14.418], [6.878, 0.537, 14.424], [3.184, 4.487, 14.411], [3.185, 0.538, 14.422], [5.031, 6.288, 15.574], [5.032, 2.507, 15.596], [1.254, 6.288, 15.592], [1.251, 2.507, 15.604], [6.909, 4.414, 16.717], [6.908, 0.601, 16.727], [3.152, 4.414, 16.708], [3.152, 0.601, 16.722], [5.029, 4.4, 17.938], [5.029, 0.619, 17.967], [1.255, 4.401, 17.921], [1.255, 0.62, 17.95], [6.918, 6.284, 17.97], [6.918, 2.51, 17.937], [3.145, 6.283, 17.955], [3.145, 2.51, 17.923], [5.023, 6.268, 19.191], [5.023, 2.527, 19.175], [1.264, 6.268, 19.181], [1.264, 2.528, 19.166], [3.141, 0.625, 20.262], [3.141, 4.395, 20.307], [6.921, 0.624, 20.277], [6.922, 4.394, 20.266], [4.981, 6.182, 21.492], [4.984, 2.606, 21.481], [1.298, 6.187, 21.485], [1.298, 2.605, 21.474]]}, "structure_relaxed_in_r2scan": {"lattice_angstrom": [[7.553, 0.0, 0.0], [0.0, 7.553, 0.0], [0.629, 1.879, 35.098]], "species": ["Ni", "Ni", "Ni", "Ni", "Ni", "Ni", "Ni", "Ni", "Si", "Si", "Si", "Si", "Hf", "Hf", "Hf", "Hf", "C", "C", "C", "C", "C", "C", "C", "C", "C", "C", "C", "C", "C", "C", "C", "C", "C", "C", "C", "C", "C", "C", "C", "C", "C", "C", "C", "C", "C", "C", "C", "C", "C", "C", "C", "C", "C", "C", "C", "C", "C", "C", "C", "C", "C", "C", "C", "C", "C", "C", "C", "C", "C", "C", "C", "C", "C", "C", "C", "C", "C", "C", "C", "C", "C", "C", "C", "C", "C", "C", "C", "C", "C", "C", "C", "C", "C", "C", "C", "C", "C", "C", "C", "C", "C", "C", "C", "C", "C", "C", "C", "C", "C", "C", "C", "C", "C", "C", "C", "C", "C", "C", "C", "C", "C", "C", "C", "C", "C", "C", "C", "C", "C", "C", "C", "C", "C", "C", "C", "C", "C", "C", "C", "C", "C", "C", "C", "C", "C", "C", "C", "C", "C", "C", "C", "C", "C", "C", "C", "C", "C", "C", "C", "C", "C", "C", "C", "C", "C", "C", "C", "C", "C", "C", "C", "C", "C", "C", "C", "C", "C", "C", "C", "C", "C", "C", "C", "C", "C", "C", "C", "C", "C", "C", "C", "C", "C", "C", "C", "C", "C", "C", "C", "C", "C", "C", "C", "C", "C", "C", "C", "C", "C", "C", "C", "C", "C", "C", "Hf", "Hf", "Hf", "Hf", "Si", "Si", "Si", "Si", "Ni", "Ni", "Ni", "Ni", "Ni", "Ni", "Ni", "Ni", "Si", "Si", "Si", "Si", "Hf", "Hf", "Hf", "Hf", "Si", "Si", "Si", "Si", "Ni", "Ni", "Ni", "Ni", "Ni", "Ni", "Ni", "Ni", "Si", "Si", "Si", "Si", "Hf", "Hf", "Hf", "Hf", "Si", "Si", "Si", "Si"], "cartesian_positions_angstrom": [[4.198, 6.301, -12.563], [0.831, 6.299, -12.565], [6.294, 4.12, -12.452], [6.293, 0.898, -12.456], [2.512, 4.327, -12.183], [2.514, 0.71, -12.186], [4.343, 2.516, -12.052], [0.683, 2.516, -12.064], [6.29, 6.285, -11.814], [2.518, 6.294, -11.048], [2.508, 2.519, -10.667], [6.29, 2.517, -10.703], [4.626, 0.334, -10.277], [4.625, 4.704, -10.275], [0.405, 4.706, -10.274], [0.404, 0.329, -10.274], [6.294, 6.294, -9.108], [6.296, 3.718, -9.0], [6.294, 1.315, -9.0], [1.707, 6.293, -8.864], [3.32, 6.294, -8.867], [1.722, 3.716, -8.77], [3.309, 3.72, -8.77], [3.311, 1.312, -8.769], [1.723, 1.313, -8.77], [6.292, 5.034, -8.162], [6.294, 7.553, -8.161], [6.292, 2.516, -8.09], [1.354, 5.028, -7.992], [3.678, 7.556, -7.994], [1.354, 0.003, -7.993], [3.674, 5.03, -7.994], [1.356, 2.515, -7.935], [3.678, 2.517, -7.938], [5.016, 7.544, -7.195], [0.016, 5.041, -7.195], [0.016, 7.539, -7.193], [0.016, 2.515, -7.168], [5.013, 5.036, -7.196], [5.016, 2.513, -7.169], [2.515, 5.045, -7.011], [2.517, 7.549, -7.014], [2.518, 2.514, -6.958], [0.006, 3.78, -6.275], [5.03, 3.776, -6.274], [0.005, 1.25, -6.277], [-0.001, 6.29, -6.275], [5.029, 6.29, -6.283], [5.032, 1.251, -6.273], [2.52, 6.298, -6.16], [2.516, 3.781, -6.15], [2.517, 1.252, -6.142], [6.295, 3.778, -5.381], [6.287, 6.292, -5.378], [6.296, 1.254, -5.38], [3.79, 3.783, -5.324], [1.244, 3.784, -5.322], [1.244, 6.292, -5.326], [3.794, 6.292, -5.323], [1.241, 1.25, -5.321], [3.793, 1.251, -5.321], [6.294, 7.554, -4.473], [6.294, 2.517, -4.473], [6.294, 5.03, -4.473], [3.791, 2.518, -4.442], [1.244, 7.55, -4.44], [3.792, 5.033, -4.439], [1.244, 5.036, -4.44], [1.245, 2.517, -4.442], [3.792, -0.002, -4.441], [0.0, 0.0, -3.561], [0.0, 2.518, -3.561], [0.0, 5.036, -3.561], [2.518, 0.0, -3.561], [2.518, 2.518, -3.561], [2.518, 5.036, -3.561], [5.036, 0.0, -3.561], [5.036, 2.518, -3.561], [5.036, 5.036, -3.561], [0.0, 1.259, -2.67], [0.0, 3.777, -2.67], [0.0, 6.294, -2.67], [2.518, 1.259, -2.67], [2.518, 3.777, -2.67], [2.518, 6.294, -2.67], [5.036, 1.259, -2.67], [5.036, 3.777, -2.67], [5.036, 6.294, -2.67], [1.259, 6.294, -1.78], [1.259, 1.259, -1.78], [1.259, 3.777, -1.78], [3.777, 6.294, -1.78], [3.777, 1.259, -1.78], [3.777, 3.777, -1.78], [6.294, 6.294, -1.78], [6.294, 1.259, -1.78], [6.294, 3.777, -1.78], [1.259, 7.553, -0.89], [1.259, 2.518, -0.89], [1.259, 5.036, -0.89], [3.777, 7.553, -0.89], [3.777, 2.518, -0.89], [3.777, 5.036, -0.89], [6.294, 7.553, -0.89], [6.294, 2.518, -0.89], [6.294, 5.036, -0.89], [2.518, 5.036, 0.0], [2.518, 0.0, 0.0], [2.518, 2.518, 0.0], [5.036, 5.036, 0.0], [5.036, 0.0, 0.0], [5.036, 2.518, 0.0], [7.553, 5.036, 0.0], [7.553, 0.0, 0.0], [7.553, 2.518, 0.0], [2.518, 6.294, 0.89], [2.518, 1.259, 0.89], [2.518, 3.777, 0.89], [5.036, 6.294, 0.89], [5.036, 1.259, 0.89], [5.036, 3.777, 0.89], [7.553, 6.294, 0.89], [7.553, 1.259, 0.89], [7.553, 3.777, 0.89], [3.777, 3.777, 1.78], [3.777, 6.294, 1.78], [3.777, 1.259, 1.78], [6.294, 3.777, 1.78], [6.294, 6.294, 1.78], [6.294, 1.259, 1.78], [1.259, 3.777, 1.78], [1.259, 6.294, 1.78], [1.259, 1.259, 1.78], [3.777, 5.036, 2.67], [3.777, 7.553, 2.67], [3.777, 2.518, 2.67], [6.294, 5.036, 2.67], [6.294, 7.553, 2.67], [6.294, 2.518, 2.67], [1.259, 5.036, 2.67], [1.259, 7.553, 2.67], [1.259, 2.518, 2.67], [5.036, 2.518, 3.561], [5.036, 5.036, 3.561], [5.036, 0.0, 3.561], [7.553, 2.518, 3.561], [7.553, 5.036, 3.561], [7.553, 0.0, 3.561], [2.518, 2.518, 3.561], [2.518, 5.036, 3.561], [2.518, 0.0, 3.561], [5.034, 3.774, 4.449], [2.514, 1.261, 4.451], [5.036, 6.294, 4.45], [2.515, 6.294, 4.452], [2.513, 3.774, 4.45], [0.01, 6.294, 4.452], [5.037, 1.26, 4.449], [0.009, 3.775, 4.451], [0.007, 1.261, 4.452], [6.313, 6.292, 5.329], [6.312, 1.261, 5.331], [3.759, 3.774, 5.332], [6.312, 3.778, 5.327], [3.761, 6.296, 5.334], [3.762, 1.26, 5.331], [1.261, 1.258, 5.363], [1.262, 3.781, 5.364], [1.263, 6.293, 5.364], [6.313, 0.006, 6.209], [6.315, 5.028, 6.212], [3.758, 5.028, 6.211], [3.76, 0.008, 6.214], [6.316, 2.52, 6.214], [3.759, 2.517, 6.219], [1.261, 0.004, 6.268], [1.256, 5.032, 6.273], [1.257, 2.519, 6.268], [5.036, 5.029, 7.03], [5.038, 0.009, 7.034], [5.039, 2.518, 7.048], [7.552, 0.004, 7.164], [7.55, 5.033, 7.17], [2.52, 5.028, 7.166], [2.521, 0.005, 7.167], [2.517, 2.52, 7.171], [7.552, 2.52, 7.173], [5.035, 6.294, 7.842], [5.035, 3.771, 7.899], [5.036, 1.268, 7.902], [7.534, 6.297, 8.063], [2.538, 6.293, 8.059], [7.536, 1.265, 8.084], [2.537, 3.77, 8.09], [2.537, 1.268, 8.086], [7.531, 3.771, 8.089], [6.192, 6.296, 8.824], [3.878, 6.295, 8.826], [3.875, 1.254, 8.884], [6.199, 1.255, 8.882], [6.193, 3.781, 8.884], [3.877, 3.781, 8.884], [1.261, 6.294, 8.979], [1.257, 3.778, 9.054], [1.258, 1.258, 9.053], [4.242, 7.498, 9.66], [4.243, 5.092, 9.66], [5.829, 5.094, 9.66], [5.829, 7.498, 9.66], [4.23, 2.518, 9.758], [5.843, 2.516, 9.756], [1.258, 7.496, 9.889], [1.256, 5.092, 9.891], [1.257, 2.517, 10.001], [2.928, 0.923, 11.167], [2.929, 4.108, 11.166], [7.142, 4.106, 11.164], [7.146, 0.928, 11.163], [1.26, 6.295, 11.596], [5.04, 6.292, 11.564], [5.033, 2.516, 11.948], [1.262, 2.527, 12.688], [6.869, 6.295, 12.957], [3.203, 6.295, 12.947], [5.036, 0.547, 13.082], [5.038, 4.483, 13.078], [1.254, 4.682, 13.342], [1.255, 0.371, 13.346], [3.345, 2.508, 13.455], [6.729, 2.509, 13.457], [6.875, 4.503, 14.434], [6.875, 0.523, 14.45], [3.192, 4.505, 14.424], [3.193, 0.519, 14.441], [5.034, 6.293, 15.649], [5.032, 2.503, 15.677], [1.252, 6.296, 15.677], [1.257, 2.504, 15.681], [6.914, 4.414, 16.76], [6.915, 0.612, 16.779], [3.15, 4.415, 16.747], [3.153, 0.607, 16.766], [5.026, 4.408, 17.984], [5.029, 0.617, 18.028], [1.262, 4.405, 17.971], [1.262, 0.617, 18.006], [6.916, 6.283, 18.02], [6.916, 2.518, 17.987], [3.152, 6.28, 18.005], [3.149, 2.518, 17.964], [5.027, 6.272, 19.243], [5.025, 2.529, 19.224], [1.264, 6.274, 19.23], [1.264, 2.524, 19.213], [3.146, 0.632, 20.311], [3.144, 4.396, 20.34], [6.921, 0.631, 20.305], [6.926, 4.392, 20.31], [4.985, 6.184, 21.567], [4.985, 2.616, 21.55], [1.303, 6.187, 21.557], [1.303, 2.612, 21.543]]}}, {"contact_face": "(001)", "contact_strains_percent": [-4.4, -4.4], "area_angstrom2": 25.4, "formula": "C80Hf6Ni12Si10", "electron_barrier_eV": 4.25, "hole_barrier_eV": 1.05, "interface_energy_J_per_m2": 3.73, "rough_electron_barriers_at_the_semiconductors_upper_and_lower_faces_from_the_field_in_its_middle_eV": [4.58, 3.91], "k_mesh": [6, 6, 1], "largest_force_eV_per_angstrom": 0.323, "relaxation_settled": true, "thickest_mixed_layer_angstrom": 0.0, "contact_atoms": 28, "contact_atoms_over_3.6_angstrom_from_the_semiconductors": 18, "structure_from_the_learned_potential": {"lattice_angstrom": [[5.035, 0.0, 0.0], [0.0, 5.035, 0.0], [-2.523, 0.005, 32.568]], "species": ["Ni", "Ni", "Ni", "Ni", "Si", "Si", "Hf", "Hf", "C", "C", "C", "C", "C", "C", "C", "C", "C", "C", "C", "C", "C", "C", "C", "C", "C", "C", "C", "C", "C", "C", "C", "C", "C", "C", "C", "C", "C", "C", "C", "C", "C", "C", "C", "C", "C", "C", "C", "C", "C", "C", "C", "C", "C", "C", "C", "C", "C", "C", "C", "C", "C", "C", "C", "C", "C", "C", "C", "C", "C", "C", "C", "C", "C", "C", "C", "C", "C", "C", "C", "C", "C", "C", "C", "C", "C", "C", "C", "C", "Ni", "Ni", "Ni", "Ni", "Si", "Si", "Hf", "Hf", "Si", "Si", "Ni", "Ni", "Ni", "Ni", "Si", "Si", "Hf", "Hf", "Si", "Si"], "cartesian_positions_angstrom": [[3.778, 1.257, -13.065], [1.274, 3.764, -13.065], [1.274, 1.258, -13.064], [3.777, 3.766, -13.064], [0.008, -0.008, -11.696], [2.527, 2.512, -11.641], [0.009, 2.51, -10.616], [2.519, -0.005, -10.394], [0.878, 1.255, -8.855], [4.158, 3.768, -8.864], [0.873, 3.768, -8.853], [4.162, 1.257, -8.86], [1.175, -0.003, -8.048], [3.87, -0.002, -8.048], [1.18, 2.511, -8.015], [3.854, 2.517, -8.027], [2.521, 2.514, -7.201], [2.519, 5.029, -7.201], [0.007, -0.002, -7.039], [-0.003, 2.517, -7.03], [2.517, 1.256, -6.28], [2.516, 3.775, -6.283], [0.0, 1.254, -6.187], [0.001, 3.771, -6.182], [3.764, 3.779, -5.339], [3.766, 1.263, -5.339], [1.269, 3.78, -5.336], [1.269, 1.261, -5.336], [1.272, 2.52, -4.447], [3.762, 5.04, -4.452], [3.768, 2.52, -4.448], [1.271, 5.038, -4.451], [2.518, 2.518, -3.561], [2.518, 0.0, -3.561], [0.0, 2.518, -3.561], [0.0, 0.0, -3.561], [2.518, 3.777, -2.67], [2.518, 1.259, -2.67], [0.0, 3.777, -2.67], [0.0, 1.259, -2.67], [3.777, 1.259, -1.78], [3.777, 3.777, -1.78], [1.259, 1.259, -1.78], [1.259, 3.777, -1.78], [3.777, 2.518, -0.89], [3.777, 5.036, -0.89], [1.259, 2.518, -0.89], [1.259, 5.036, -0.89], [0.0, 0.0, 0.0], [0.0, 2.518, 0.0], [2.518, 0.0, 0.0], [2.518, 2.518, 0.0], [0.0, 1.259, 0.89], [0.0, 3.777, 0.89], [2.518, 1.259, 0.89], [2.518, 3.777, 0.89], [1.259, 3.777, 1.78], [1.259, 1.259, 1.78], [3.777, 3.777, 1.78], [3.777, 1.259, 1.78], [1.259, 0.0, 2.67], [1.259, 2.518, 2.67], [3.777, 0.0, 2.67], [3.777, 2.518, 2.67], [2.518, 2.518, 3.561], [2.518, 0.0, 3.561], [5.036, 2.518, 3.561], [5.036, 0.0, 3.561], [-0.002, 3.774, 4.452], [2.516, 3.778, 4.45], [-0.003, 1.261, 4.451], [2.517, 1.258, 4.448], [3.774, 3.78, 5.341], [1.259, 3.775, 5.34], [3.775, 1.261, 5.338], [1.258, 1.264, 5.335], [3.775, 2.52, 6.221], [1.259, 2.519, 6.218], [3.773, 5.041, 6.219], [1.254, 0.003, 6.222], [2.513, 2.518, 7.127], [0.004, 2.517, 7.129], [-0.008, 5.037, 7.125], [2.517, -0.0, 7.131], [0.001, 1.251, 7.973], [-0.005, 3.784, 7.97], [2.512, 3.771, 7.973], [2.52, 1.265, 7.974], [1.259, 1.26, 9.427], [3.774, 3.777, 9.426], [1.255, 3.777, 9.427], [3.777, 1.258, 9.428], [2.517, 5.035, 10.848], [-0.001, 2.518, 10.848], [2.517, 2.517, 11.99], [-0.001, 5.034, 11.99], [-0.0, 2.516, 13.136], [2.518, 5.034, 13.137], [1.261, 3.774, 14.492], [3.777, 1.258, 14.492], [3.778, 3.775, 14.494], [1.261, 1.258, 14.494], [0.002, 5.034, 15.852], [2.519, 2.516, 15.858], [0.002, 2.517, 17.004], [2.519, 5.034, 16.998], [0.002, 5.034, 18.137], [2.52, 2.516, 18.144]]}, "structure_relaxed_in_r2scan": {"lattice_angstrom": [[5.035, 0.0, 0.0], [0.0, 5.035, 0.0], [-2.519, 0.001, 32.6]], "species": ["Ni", "Ni", "Ni", "Ni", "Si", "Si", "Hf", "Hf", "C", "C", "C", "C", "C", "C", "C", "C", "C", "C", "C", "C", "C", "C", "C", "C", "C", "C", "C", "C", "C", "C", "C", "C", "C", "C", "C", "C", "C", "C", "C", "C", "C", "C", "C", "C", "C", "C", "C", "C", "C", "C", "C", "C", "C", "C", "C", "C", "C", "C", "C", "C", "C", "C", "C", "C", "C", "C", "C", "C", "C", "C", "C", "C", "C", "C", "C", "C", "C", "C", "C", "C", "C", "C", "C", "C", "C", "C", "C", "C", "Ni", "Ni", "Ni", "Ni", "Si", "Si", "Hf", "Hf", "Si", "Si", "Ni", "Ni", "Ni", "Ni", "Si", "Si", "Hf", "Hf", "Si", "Si"], "cartesian_positions_angstrom": [[3.769, 1.261, -13.057], [1.272, 3.771, -13.057], [1.272, 1.261, -13.057], [3.769, 3.771, -13.056], [0.003, -0.002, -11.719], [2.52, 2.516, -11.651], [0.002, 2.516, -10.619], [2.519, -0.002, -10.373], [0.873, 1.262, -8.87], [4.17, 3.776, -8.87], [0.877, 3.779, -8.873], [4.164, 1.253, -8.873], [1.168, 0.004, -8.043], [3.873, -0.005, -8.035], [1.185, 2.52, -8.032], [3.845, 2.515, -8.035], [2.515, 2.529, -7.208], [2.516, 5.046, -7.206], [0.008, 0.002, -7.034], [-0.004, 2.522, -7.052], [2.518, 1.27, -6.294], [2.519, 3.787, -6.286], [0.009, 1.264, -6.192], [-0.002, 3.778, -6.191], [3.766, 3.781, -5.34], [3.768, 1.262, -5.347], [1.268, 3.776, -5.339], [1.279, 1.266, -5.343], [1.273, 2.517, -4.449], [3.761, 5.041, -4.452], [3.763, 2.52, -4.454], [1.273, 5.042, -4.456], [2.518, 2.518, -3.561], [2.518, 0.0, -3.561], [0.0, 2.518, -3.561], [0.0, 0.0, -3.561], [2.518, 3.777, -2.67], [2.518, 1.259, -2.67], [0.0, 3.777, -2.67], [0.0, 1.259, -2.67], [3.777, 1.259, -1.78], [3.777, 3.777, -1.78], [1.259, 1.259, -1.78], [1.259, 3.777, -1.78], [3.777, 2.518, -0.89], [3.777, 5.036, -0.89], [1.259, 2.518, -0.89], [1.259, 5.036, -0.89], [0.0, 0.0, 0.0], [0.0, 2.518, 0.0], [2.518, 0.0, 0.0], [2.518, 2.518, 0.0], [0.0, 1.259, 0.89], [0.0, 3.777, 0.89], [2.518, 1.259, 0.89], [2.518, 3.777, 0.89], [1.259, 3.777, 1.78], [1.259, 1.259, 1.78], [3.777, 3.777, 1.78], [3.777, 1.259, 1.78], [1.259, 0.0, 2.67], [1.259, 2.518, 2.67], [3.777, 0.0, 2.67], [3.777, 2.518, 2.67], [2.518, 2.518, 3.561], [2.518, 0.0, 3.561], [5.036, 2.518, 3.561], [5.036, 0.0, 3.561], [-0.003, 3.782, 4.45], [2.521, 3.773, 4.454], [0.002, 1.254, 4.453], [2.518, 1.263, 4.448], [3.779, 3.776, 5.347], [1.257, 3.774, 5.344], [3.775, 1.254, 5.345], [1.263, 1.26, 5.344], [3.78, 2.516, 6.228], [1.254, 2.516, 6.223], [3.775, 5.032, 6.225], [1.266, 0.001, 6.228], [2.512, 2.515, 7.135], [0.004, 2.516, 7.137], [-0.002, 5.036, 7.135], [2.526, 0.001, 7.139], [0.001, 1.258, 7.978], [-0.001, 3.777, 7.974], [2.518, 3.775, 7.975], [2.517, 1.259, 7.978], [1.259, 1.257, 9.459], [3.777, 3.776, 9.457], [1.258, 3.776, 9.457], [3.777, 1.257, 9.458], [2.518, 5.034, 10.846], [0.0, 2.517, 10.846], [2.518, 2.516, 11.974], [0.001, 5.034, 11.971], [0.001, 2.517, 13.161], [2.518, 5.034, 13.163], [1.26, 3.775, 14.518], [3.777, 1.259, 14.518], [3.777, 3.775, 14.518], [1.26, 1.259, 14.518], [0.001, 5.034, 15.88], [2.519, 2.517, 15.887], [0.001, 2.517, 17.031], [2.519, 5.034, 17.047], [0.001, 5.034, 18.174], [2.519, 2.517, 18.191]]}}], "notes_on_the_results": {"notes": ["at hole barriers under 0.59 eV the Fermi level is inside r²SCAN's own valence band, whose holes may hold the barrier up", "the search could add or remove atoms at the chemical potentials given, as if from a reservoir, and the interface energy includes what that gained; had the two crystals been their only source, with pure elements left over, the same cells would give 4.62 J/m², or less if those elements reacted in turn"]}, "run_times": ["structure search with the learned potential PET-MAD, 6 runs (108 to 262 atoms): 453 to 1,458 s each on 16 vCPUs (AMD EPYC, Intel Xeon).", "r²SCAN relaxation in our DFT code, 3 runs (108 to 262 atoms): 250 to 858 s each on 16 vCPUs (AMD EPYC, Intel Xeon).", "r²SCAN single point in our DFT code (116 atoms): 486 s on 16 vCPUs (Intel Xeon).", "r²SCAN single point in our DFT code, 2 runs (108 to 262 atoms): 277 to 280 s each on 16 vCPUs (Intel Xeon)."]}